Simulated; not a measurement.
{"formula": "Ni2Ta9S6", "space_group": "P-62m", "property": "surface energy and work function", "of": {"face": "(1 1 -2 0)", "terminations": ["half a plane of S, with Ta (out of Ta2S) at 0.93 Å, S at 1.63 Å, half a plane of S at 2.19 Å and 2 Ta at 2.30 Å beneath it as cut", "half a plane of S, with TaS (out of Ta2S) at 1.26 Å, 2 Ta at 1.85 Å, half a plane of S at 2.19 Å and Ta at 3.10 Å beneath it as cut"]}, "method": {"name": "r²SCAN on a slab", "program": "dft", "known_error": "In our r²SCAN tests, work functions were 0.2 eV too low on average and up to 0.7 (37 faces of 16 crystals), and five elements' mean surface energies within 21% of measurement; compounds' are untested."}, "notes": ["The slab has no spin, so any moment that Ni would take up at the face is left out.", "The surface stress is rough: in our test on one face of a metal, it went from 0.8 to 1.9 N/m with the mesh and the thickness.", "The cut isn't flat, but goes round some atoms.", "The cut breaks 16.8 Ta–Ta (3.07 to 3.50 Å), 10.1 Ta–S (2.39 to 2.52 Å) and 3.4 Ni–Ta (2.97 Å) bonds per nm², for the two new faces together.", "The slab's two sides differ, so its energy and stress are their means, and any pair of numbers is in the order of the terminations.", "The slab is bare and stoichiometric. A learned potential (PET-OMat) chose its cut and starting positions, from which r²SCAN relaxed it, with its middle held. A reconstruction may have been missed, and no other thickness was tried.", "The values leave out spin–orbit coupling."], "structure": {"cell": {"a": 10.145, "c": 3.387}, "sites": [["Ni", "2c", "1/3", "2/3", 0], ["Ta", "3f", 0.4538, 0, 0], ["Ta", "6k", 0.199, 0.737, 0.5], ["S", "3f", 0.7037, 0, 0], ["S", "3g", 0.2712, 0, 0.5]], "relaxed_in": "r²SCAN", "starting_structure": "a calculated one from the Materials Project", "slab": {"atoms": 51, "thickness_A": 15.2, "surface_cell": {"a": 3.39, "b": 17.57, "gamma": 90.0}}}, "values": {"mean_surface_energy_J_per_m2": 1.44, "work_function_eV": [4.3, 4.21], "mean_tensile_surface_stress_averaged_over_directions_N_per_m": -0.9, "outer_atoms_move_out_from_slab_middle_A": [{"S": 0.19}, {"S": -0.06}]}, "ground_state": {"method": "r²SCAN", "program": "dft", "energy_above_hull_meV_per_atom": 0, "magnetic_order": "none"}, "run_times": {"this_property": ["The learned potential PET-OMat, first guess at the structure, which DFT may not use (17 atoms): 7 s on 4 vCPUs (Intel Xeon).", "The learned potential PET-OMat, screening and relaxations of candidate slabs, 4 runs: from 54 s (at most 112 atoms, 1 face) to 2.9 min (at most 112 atoms, 8 faces) on 16 vCPUs, summing to 8.0 min.", "r²SCAN relaxation in a fixed cell, 2 runs (cell with vacuum, 6 steps): 55 s (34 atoms, 44 k-points) and 3.0 min (68 atoms, 22 k-points) on 16 vCPUs (AMD EPYC).", "r²SCAN single point (34 atoms, 96 k-points, cell with vacuum): 5 s on one H100 GPU.", "r²SCAN single point, 3 runs: from 64 s (17 atoms, 768 k-points) to 7.1 min (68 atoms, 48 k-points, cell with vacuum) on 16 vCPUs, summing to 10 min.", "r²SCAN single point, 2 runs (17 atoms): 2.7 min (832 k-points) and 6.5 min (960 k-points) on 4 vCPUs.", "r²SCAN relaxation in a fixed cell, 2 runs (cell with vacuum, 7 steps): 2.8 min (51 atoms, 33 k-points) and 6.2 min (68 atoms, 22 k-points) on 16 vCPUs (AMD EPYC).", "r²SCAN single point, 2 runs (cell with vacuum): 1.7 min (51 atoms, 64 k-points) and 2.9 min (68 atoms, 48 k-points) on 16 vCPUs (AMD EPYC).", "Together these used 10 vCPU-hours and 5 s of an H100.", "These runs were for 4 cuts of its faces together."]}}